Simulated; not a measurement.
{"formula": "CsSrVI6", "space_group": "C2", "property": "magnetic ground state among collinear orders", "method": {"name": "r²SCAN+U+rVV10 (U = 1 eV on V)", "program": "dft", "known_error": "On oxides and halides with a U in our tests, it told rightly whether a magnet has a net moment or is an antiferromagnet in 158 of 184, missed measured ordered moments by 0.3 μB on average, and gave an order to 10 of 11 that really have none. Its competing phases and elements may have used any of our builds. Put on one zero, their energies agreed within 0.13 meV per atom in nine of ten, but about one magnetic run in fifty ended in another state."}, "notes": ["The moments are spins alone, and a site's is that within a sphere whose radius is about 0.4 of its atom's shortest bond.", "The values with spin–orbit coupling rest on a further run, with no atom moved and the spins started along c. All the others leave it out.", "In our tests on five chlorides and bromides, the gap in r²SCAN with a U was up to 1.5 eV too narrow.", "With spin–orbit coupling a gap in r²SCAN+U+rVV10 is usually too narrow, so it needn't be nearer the real one than the gap without.", "With a U, an order of the d orbitals can distort a crystal far more than it really does."], "caution": "Some of these results are doubtful; see the notes after them.", "structure": {"cell": {"a": 7.775, "b": 13.982, "c": 8.02, "beta": 90.87}, "sites": [["Cs", "2a", 0, 0, 0], ["Sr", "2b", 0, 0.3395, 0.5], ["V", "2b", 0, 0.6675, 0.5], ["I", "4c", 0.1232, 0.524, 0.2872], ["I", "4c", 0.1455, 0.8042, 0.2893], ["I", "4c", 0.2039, 0.1734, 0.2986]], "relaxed_in": "r²SCAN+U+rVV10 (U = 1 eV on V)", "starting_structure": "a calculated one from the Alexandria database"}, "values": {"magnetic_order": "ferromagnetic", "kind_of_order_is_decided_in_this_method": false, "net_moment_μB_per_formula_unit": 2.0, "magnetisation_T": 0.053, "site_moments_μB": {"V": 2.01}, "with_spin_orbit": {"sizes_of_spin_moments_μB": {"V": 2.02}, "net_spin_moment_μB_per_formula_unit": 2.01}, "without_it_on_the_same_k_points": {"sizes_of_spin_moments_μB": {"V": 2.01}, "net_spin_moment_μB_per_formula_unit": 2.0}, "list_of_orders": [{"order": "spins opposed in all of the V–V pairs at 7.77 Å, half at 8.00 Å and all at 8.02 Å", "energy_meV_per_magnetic_atom": -0.1}, {"order": "spins opposed in none of the V–V pairs at 7.77 Å, none at 8.00 Å and all at 8.02 Å", "energy_meV_per_magnetic_atom": -0.1}, {"order": "spins opposed in all of the V–V pairs at 7.77 Å, half at 8.00 Å and none at 8.02 Å", "energy_meV_per_magnetic_atom": -0.1}, {"order": "spins opposed in none of the V–V pairs at 7.77 Å, all at 8.00 Å and all at 8.02 Å", "energy_meV_per_magnetic_atom": -0.1}, {"order": "parallel spins", "energy_meV_per_magnetic_atom": 0}]}, "ground_state": {"method": "r²SCAN+U+rVV10", "program": "dft", "energy_above_hull_meV_per_atom": 94}, "notes_on_the_results": {"notes": ["By their coarse meshes of k-points, the list's energies can be several meV off.", "The crystal's relaxation began in space group P312 with 9 atoms in the primitive cell, and didn't keep that symmetry.", "The magnetic order is undecided, since the lowest states are too close to rank with confidence. One of them has opposed spins and no net moment, and the values are for another. The spins lie 7.8 Å or more apart and hardly couple, so they would be paramagnetic at all but the lowest temperatures.", "No state is clearly lower than this one, of those found from seven collinear starts. The list's distances and energies, per V, are from rougher runs with fewer k-points, on the structure relaxed from parallel spins. With the full k-points, and relaxed only where that promised a gain, the best other state lies 0.1 meV per V lower. That is so slight that parallel spins are shown by convention. The gap depends on the order: in r²SCAN+U+rVV10 and on the same k-points, another state, with opposed spins and no net moment, has a gap that is 0.10 eV wider. The list leaves out further states, from 0.0 up.", "The electrons with a U may settle in several states, and this is the lowest that a search found in this cell. The orbitals with a U have less symmetry than the starting structure, and the atoms were free to follow."]}}